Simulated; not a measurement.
{"formula": "CsZn4SbO7", "space_group": "P6_3mc", "property": "orbital make-up of the electronic states", "method": {"name": "r²SCAN, with Löwdin's projections of the states", "program": "our DFT code", "known_error": "In our tests on 61 crystals, our DFT code and VASP agreed within 0.05 eV on a centre and 1 point on a share nine times in ten, but another choice of orbitals often changes a share by 10 to 60% of itself, and typically moves a centre by 0.1 eV, or by 0.3 for an early metal's d and 0.7 for a metal's p."}, "notes": ["Our DFT code projects the states on free atoms' orbitals, made orthogonal by Löwdin's method, and our own script averages over energy, so counts and shares are approximate.", "A shell's centre is the mean energy of the middle 80% of its filled states, over all its element's atoms, and its marks are the means around their 10% and 90% points. Its count includes its share of the bonds, so a formally empty shell has one too.", "What a shell has below the lowest energy that is counted, as in the 2s bands of N, O and F, is left out, so its count can be short.", "In our tests against measurement (in arXiv:1505.05245 and arXiv:2007.11150), r²SCAN put the d states of Zn and Cd 1.6 to 3.2 eV too high.", "Energies are from the valence-band top, and states are counted down to −12 eV, or −17 for Cs 5p, Zn 3d and Sb 5s. A shell may have gaps between its marks, so its centre is a mean and needn't be a level. Weight in a distant band can pull a mark far out, and the centre too.", "The shares of the highest filled and the lowest empty state are means over any states that are degenerate with them. Those within 0.3 eV can differ, since a flatter band nearby can outweigh that state.", "The empty d shell of Cs isn't projected on, so the other atoms' shares take in part of that weight.", "These states are calculated without spin–orbit coupling, which would split Cs 5p and Sb 5p.", "The remaining notes are on the crystal's structure and ground state.", "The gap of an oxide of Zn, Cd, In or tetravalent Sn in r²SCAN is often half the real one."], "caution": "Some of these results are doubtful; see the notes after them.", "values": {"filled_shells": {"Cs 5p": {"electrons_per_atom": 5.9, "centre_eV": -5.95, "lower_mark_eV": -6.5, "upper_mark_eV": -3.3}, "Zn 3d": {"electrons_per_atom": 9.9, "centre_eV": -4.44, "lower_mark_eV": -5.6, "upper_mark_eV": -2.1}, "Sb 5s": {"electrons_per_atom": 0.7, "centre_eV": -8.24, "lower_mark_eV": -8.5, "upper_mark_eV": -5.1}, "Sb 5p": {"electrons_per_atom": 1.1, "centre_eV": -4.79, "lower_mark_eV": -6.2, "upper_mark_eV": -2.2}, "O 2p": {"electrons_per_atom": 5.3, "centre_eV": -2.48, "lower_mark_eV": -5.9, "upper_mark_eV": -0.4}}, "shares_within_0.3_eV_of_the_valence_band_top_percent": {"O 2p": 81, "Zn 3d": 16, "the rest": 3}, "shares_within_0.3_eV_of_the_conduction_band_bottom_percent": {"Sb 5s": 14, "O 2p": 12, "Zn 3d": 1, "the rest": 73}, "shares_of_the_highest_filled_state_percent": {"O 2p": 81, "Zn 3d": 17, "the rest": 2}, "shares_of_the_lowest_empty_state_percent": {"Sb 5s": 15, "O 2p": 5, "the rest": 79}}, "structure": {"cell": {"a": 6.185, "c": 10.048}, "sites": [["Cs", "2b", "1/3", "2/3", 0], ["Zn", "2a", 0, 0, 0.0695], ["Zn", "6c", 0.1732, 0.8268, 0.3152], ["Sb", "2b", "1/3", "2/3", 0.6271], ["O", "2a", 0, 0, 0.2642], ["O", "6c", 0.1787, 0.8213, 0.5111], ["O", "6c", 0.4882, 0.5118, 0.7416]], "relaxed_in": "r²SCAN", "starting_structure": "a guess, made by putting other elements into another crystal's structure, and relaxing or resizing it with learned potentials"}, "ground_state": {"method": "r²SCAN", "program": "our DFT code", "energy_above_hull_meV_per_atom": 0, "magnetic_order": "none"}, "notes_on_the_results": {"notes": ["The highest energy at which Cs 5p holds most of the states is −6.13 eV, with no empty range between that and the next filled states.", "The rest of the states lies in shells that aren't named, such as most elements' outer s, or in no orbital, as between the atoms. At the conduction-band bottom it is so large that the named shells are a poor description. Most metals' empty p shells aren't projected on, so their neighbours' counts and shares take in part of that weight."]}, "run_times": {"this_property": ["Our DFT code, r²SCAN single point with density of states (26 atoms, 75 k-points, 726-point k-mesh for the density of states): 61 s on 16 vCPUs (Intel Xeon)."]}}